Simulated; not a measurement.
{"formula": "Zr2As", "space_group": "I4/mmm", "property": "electric field gradients and quadrupole couplings", "method": {"name": "r²SCAN", "program": "dft", "known_error": "In our tests on 74 crystals, 83 quadrupole couplings of various elements lay typically 10% from the measured ones, and within 25% four times in five, though small ones can be far off."}, "notes": ["The gradients are for atoms at rest. Vzz is the tensor's principal value of largest size. A coupling is the size of eQVzz/h, for the isotope's tabulated quadrupole moment Q (Stone, IAEA, INDC(NDS)-0833, 2021). A site's number counts its element's sites in the structure's order."], "caution": "Some of these results are doubtful; see the notes after them.", "structure": {"cell": {"a": 3.942, "c": 15.228}, "sites": [["Zr", "4c", 0, 0.5, 0], ["Zr", "4e", 0, 0, 0.1793], ["As", "4e", 0, 0, 0.3621]], "relaxed_in": "r²SCAN", "starting_structure": "a calculated one from the Alexandria database"}, "values": {"sites": {"Zr1": {"Vzz_1e21_V_per_m2": -3.67, "asymmetry": 0.84, "isotope": "91Zr", "quadrupole_coupling_size_MHz": 15.6, "highest_NQR_line_MHz": 4.24}, "Zr2": {"Vzz_1e21_V_per_m2": -8.88, "asymmetry": 0.0, "isotope": "91Zr", "quadrupole_coupling_size_MHz": 37.8, "highest_NQR_line_MHz": 11.3}, "As": {"Vzz_1e21_V_per_m2": -1.0, "asymmetry": 0.0, "Vzz_axis": "along c (towards a neighbouring Zr)", "isotope": "75As", "quadrupole_coupling_size_MHz": 7.54, "highest_NQR_line_MHz": 3.77}}}, "ground_state": {"method": "r²SCAN", "program": "dft", "energy_above_hull_meV_per_atom": 43, "magnetic_order": "none"}, "notes_on_the_results": {"notes": ["By Löwdin's projections, As's p orbital along the axis of Vzz holds 1.29 electrons, and the two across it 1.29 each on average. These counts move charge from anions to cations, so they compare only between sites with like neighbours, and to about 0.03 electron. In our tests an imbalance of under 0.2 electron followed the gradient poorly.", "At Zr1 and Zr2, a coarser mesh of k-points may change the gradient by up to a quarter, or by 0.04 × 10²¹ V/m² where it is small.", "Where the asymmetry is near 1, Vzz's sign and axis say little.", "The remaining notes are on the crystal's structure and ground state.", "Another structure of this formula, one built by analogy with a form of Hf₂As, in space group Pnnm, lies 41 meV per atom below the crystal."]}, "run_times": {"this_property": ["r²SCAN single point with electric field gradients (6 atoms, 3,456 k-points): 7 s on 16 vCPUs (AMD EPYC).", "r²SCAN single point with electric field gradients (6 atoms, 1,728 k-points): 42 s on 4 vCPUs (Intel Xeon).", "r²SCAN single point (6 atoms, 800 k-points): 22 s on 4 vCPUs (Intel Xeon).", "Together these used 6.1 vCPU-minutes."]}}